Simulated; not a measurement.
{"formula": "Li4Si2H", "space_group": "Cmmm", "property": "surface energy and work function", "of": {"face": "(0 2 1)", "termination": "half a plane of Li, with Li at 0.55 Å and Si at 1.26 Å beneath it as cut"}, "method": {"name": "r²SCAN on a slab", "program": "dft", "known_error": "In our r²SCAN tests, work functions were 0.2 eV too low on average and up to 0.7 (37 faces of 16 crystals), and five elements' mean surface energies within 21% of measurement; compounds' are untested."}, "notes": ["The surface stress is rough: in our test on one face of a metal, it went from 0.8 to 1.9 N/m with the mesh and the thickness.", "The cut leaves half of one plane on each side, and a face that ends in a whole plane can have very different values.", "The cut breaks 29.8 Li–Si (2.68 to 2.88 Å) and 3.7 Li–H (2.06 Å) bonds per nm², besides 7.4 Li–Si (3.01 Å) contacts, for the two new faces together.", "The slab is bare and stoichiometric. A learned potential (PET-OMat) chose its cut and starting positions, from which r²SCAN relaxed it. A reconstruction may have been missed, and no other thickness was tried."], "values": {"surface_energy_J_per_m2": 0.71, "work_function_eV": 2.51, "tensile_surface_stress_averaged_over_directions_N_per_m": 0.0, "outer_atoms_move_out_from_slab_middle_A": {"Li": -0.19}}, "structure": {"cell": {"a": 3.746, "b": 11.752, "c": 4.124}, "sites": [["Li", "2a", 0, 0, 0], ["Li", "2c", 0.5, 0, 0.5], ["Li", "4i", 0, 0.3317, 0], ["Si", "4j", 0, 0.1865, 0.5], ["H", "2b", 0.5, 0, 0]], "relaxed_in": "r²SCAN", "starting_structure": "a calculated one from the Open Quantum Materials Database", "slab": {"atoms": 56, "thickness_A": 13.5, "surface_cell": {"a": 7.49, "b": 7.42, "gamma": 104.6}}}, "ground_state": {"method": "r²SCAN", "program": "dft", "energy_above_hull_meV_per_atom": 0, "magnetic_order": "none"}, "notes_on_the_results": {"notes": ["Another cut of this face gives 0.75 J/m², as the mean of its two sides."]}, "run_times": {"this_property": ["The learned potential PET-OMat, first guess at the structure, which DFT may not use (7 atoms): 6 s on 4 vCPUs (AMD EPYC).", "The learned potential PET-OMat, screening and relaxations of candidate slabs, 3 runs (at most 112 atoms): from 52 s (1 face) to 9.7 min (14 faces) on 16 vCPUs (AMD EPYC), summing to 11 min.", "r²SCAN relaxation in a fixed cell, 5 runs (cell with vacuum): from 20 s (21 atoms, 90 k-points, 6 steps) to 39 s (56 atoms, 25 k-points, 7 steps) on 16 vCPUs (AMD EPYC), summing to 2.3 min.", "r²SCAN single point, 10 runs: from 12 s (7 atoms, 2,400 k-points) to 59 s (56 atoms, 64 k-points, cell with vacuum) on 16 vCPUs (AMD EPYC), summing to 4.1 min.", "Together these used 4.8 vCPU-hours.", "These runs were for 5 cuts of its faces together."]}}